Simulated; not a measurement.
{"material": "amorphous InTaO₄ on Si", "family": "amorphous insulators on silicon, germanium and other cubic channels", "design": {"channel": "Si", "host": "In", "guest": "Ta", "share": 0.5, "nitrogen": 0}, "what": "one cell of amorphous InTaO₄", "formula": "In18Ta18O72", "method": "Quenched from the melt with the learned potential PET-MAD, which also gave the vibrations, and relaxed with its cell in r²SCAN (our DFT code). The gap with vibrations is from one snapshot, so its difference from the gap at rest is noisy. A gap is at Γ. It passes over one filled level for every 20 anions, and up to as many empty ones that are spread over fewer than ten atoms. The optical permittivity is from r²SCAN in VASP.", "check_against_measurements": {"summary": "This method failed its check, against internal photoemission from one group on 12 channels and photoemission from seven groups on silicon. Between channels, a change in the insulator's conduction edge over the channel's valence edge was 0.68 eV off (root mean square), where 0.5 was allowed and predicting no change gives 0.70. A change of insulator was 0.69 eV off for electrons, against 0.64, and 0.87 for holes, against 0.92. Without silica, both were about twice as far off as predicting no change. Against internal photoemission, the conduction edges of insulators other than silica lay 0.5 eV too low on silicon, on average, and 0.5 eV too high on germanium. Barriers for holes were 0.7 eV too high on average, and Al₂O₃'s and HfO₂'s on silicon 0.9 to 2.3 eV too high. Nine of the alloy channels weren't compared, SiGe among them. The channel's gap, which the barrier for electrons subtracts, is unchecked, as are the density, the permittivity and the bonds.", "properties": {}}, "caveats": ["By our own rule, a cell is partly crystallised if its cations' strongest Bragg peak is over half a perfect crystal's. Glassy ones have 0.15 to 0.4 of it, and some lie between.", "The hybrid's gaps of these glasses can miss those of real films by about 2 eV either way. Silica's is 9.9 eV against a measured 8.9 (Afanas'ev and Stesmans, 2000)."], "quench_ps": 15.0, "partly_crystallised": false, "density_g_cm3": 7.635, "optical_permittivity_zz": 4.315, "gap_ev": {"r2scan": 3.272, "hse06": 4.299, "dielectric_dependent_pbe0": 4.875, "dielectric_dependent_pbe0_with_vibrations": 4.681}, "cations": {"In": {"anions_around": 5.611, "median_bond_angstrom": 2.159}, "Ta": {"anions_around": 6.111, "median_bond_angstrom": 2.004}}, "largest_force_left_ev_angstrom": 0.044, "structure_from_learned_potential": {"lattice_angstrom": [[11.227, 0.0, 0.0], [0.0, 11.227, 0.0], [0.0, 0.0, 11.227]], "sites_fractional": [["O", 0.3484, 0.7711, 0.4365], ["O", 0.5953, 0.4073, 0.3396], ["O", 0.6004, 0.159, 0.4027], ["O", 0.3598, 0.0219, 0.0023], ["O", 0.3417, 0.0954, 0.6999], ["O", 0.3442, 0.861, 0.6379], ["Ta", 0.8291, 0.9385, 0.087], ["Ta", 0.3125, 0.6332, 0.3324], ["Ta", 0.6455, 0.9561, 0.8181], ["O", 0.2277, 0.4893, 0.2705], ["Ta", 0.8747, 0.3201, 0.0748], ["O", 0.7137, 0.9928, 0.2095], ["O", 0.7174, 0.1039, 0.7493], ["Ta", 0.5862, 0.7132, 0.1703], ["Ta", 0.9236, 0.4742, 0.7834], ["O", 0.7715, 0.2275, 0.9914], ["In", 0.8848, 0.7444, 0.7044], ["O", 0.1683, 0.1225, 0.277], ["O", 0.5028, 0.155, 0.1587], ["O", 0.8085, 0.3366, 0.8008], ["In", 0.3172, 0.8611, 0.0884], ["In", 0.8469, 0.1043, 0.3073], ["In", 0.7873, 0.8303, 0.3802], ["O", 0.7702, 0.4596, 0.1009], ["O", 0.9553, 0.2124, 0.4153], ["O", 0.3446, 0.376, 0.6399], ["In", 0.8551, 0.6223, 0.0383], ["O", 0.2356, 0.7318, 0.1994], ["O", 0.542, 0.2365, 0.6259], ["O", 0.9083, 0.9058, 0.2514], ["In", 0.059, 0.7973, 0.2346], ["O", 0.18, 0.1873, 0.5222], ["O", 0.0145, 0.6085, 0.1476], ["O", 0.0975, 0.4838, 0.8036], ["Ta", 0.4864, 0.8463, 0.5368], ["O", 0.6771, 0.6791, 0.3142], ["In", 0.8721, 0.155, 0.8456], ["O", 0.4941, 0.3508, 0.0606], ["O", 0.3809, 0.5894, 0.8176], ["In", 0.2306, 0.3737, 0.4844], ["O", 0.1988, 0.2455, 0.7574], ["O", 0.9462, 0.4473, 0.9663], ["O", 0.2472, 0.2289, 0.0552], ["Ta", 0.9157, 0.3441, 0.5009], ["Ta", 0.067, 0.8869, 0.9287], ["In", 0.1004, 0.1305, 0.1072], ["In", 0.343, 0.9434, 0.816], ["O", 0.5058, 0.8754, 0.8531], ["O", 0.3522, 0.327, 0.8917], ["O", 0.5729, 0.956, 0.6361], ["Ta", 0.1951, 0.7971, 0.5405], ["O", 0.0369, 0.3383, 0.1644], ["In", 0.4644, 0.4861, 0.9415], ["Ta", 0.1395, 0.1094, 0.6803], ["O", 0.8495, 0.4938, 0.4411], ["O", 0.5682, 0.4511, 0.5592], ["O", 0.7545, 0.2834, 0.552], ["O", 0.9314, 0.989, 0.9255], ["O", 0.155, 0.8961, 0.374], ["O", 0.0126, 0.2296, 0.9595], ["O", 0.7397, 0.7683, 0.1017], ["O", 0.4931, 0.157, 0.8698], ["Ta", 0.1194, 0.4829, 0.1464], ["In", 0.2002, 0.638, 0.8281], ["O", 0.3749, 0.285, 0.4041], ["O", 0.5842, 0.8827, 0.4041], ["O", 0.9794, 0.1126, 0.6988], ["O", 0.3448, 0.5283, 0.463], ["O", 0.0624, 0.45, 0.4582], ["O", 0.4566, 0.6264, 0.2566], ["O", 0.972, 0.3493, 0.6548], ["In", 0.1598, 0.3402, 0.911], ["Ta", 0.9848, 0.618, 0.477], ["O", 0.546, 0.3914, 0.7962], ["O", 0.4894, 0.8534, 0.1649], ["O", 0.1651, 0.9719, 0.5738], ["O", 0.5386, 0.6937, 0.5768], ["O", 0.7964, 0.2718, 0.2288], ["O", 0.7057, 0.9797, 0.9742], ["O", 0.2427, 0.8006, 0.9244], ["Ta", 0.3989, 0.2487, 0.7431], ["O", 0.5554, 0.615, 0.0435], ["O", 0.952, 0.8062, 0.0433], ["In", 0.6878, 0.092, 0.5633], ["O", 0.8058, 0.0016, 0.4583], ["Ta", 0.2198, 0.0503, 0.4107], ["O", 0.2134, 0.4995, 0.0108], ["O", 0.2325, 0.6652, 0.6431], ["O", 0.7544, 0.8479, 0.7708], ["O", 0.3807, 0.0155, 0.3968], ["O", 0.8538, 0.6184, 0.8516], ["Ta", 0.4118, 0.1891, 0.0186], ["In", 0.5378, 0.0181, 0.2775], ["Ta", 0.6757, 0.3651, 0.6947], ["In", 0.631, 0.3353, 0.1752], ["O", 0.8077, 0.7126, 0.5301], ["In", 0.4089, 0.5583, 0.6375], ["O", 0.9183, 0.0916, 0.1303], ["O", 0.1483, 0.6663, 0.4203], ["O", 0.9335, 0.6996, 0.3412], ["O", 0.9664, 0.5813, 0.6485], ["O", 0.1553, 0.9986, 0.8222], ["O", 0.1372, 0.9395, 0.0853], ["In", 0.6808, 0.5796, 0.4781], ["O", 0.0442, 0.7644, 0.8169], ["Ta", 0.5274, 0.3053, 0.4523], ["O", 0.0264, 0.7776, 0.5648], ["O", 0.7536, 0.5075, 0.6742]]}, "structure_after_r2scan": {"lattice_angstrom": [[11.115, 0.093, -0.054], [0.093, 11.043, -0.027], [-0.054, -0.027, 11.476]], "sites_fractional": [["O", 0.3486, 0.769, 0.4377], ["O", 0.5943, 0.4164, 0.352], ["O", 0.6137, 0.1542, 0.3986], ["O", 0.3605, 0.0054, 0.9886], ["O", 0.3386, 0.0915, 0.7015], ["O", 0.3463, 0.857, 0.6381], ["Ta", 0.8281, 0.9463, 0.0843], ["Ta", 0.3167, 0.6288, 0.3374], ["Ta", 0.6352, 0.9849, 0.8181], ["O", 0.2282, 0.4843, 0.2756], ["Ta", 0.8736, 0.3214, 0.0733], ["O", 0.7108, 0.0024, 0.2034], ["O", 0.7116, 0.1407, 0.7425], ["Ta", 0.5897, 0.7071, 0.1722], ["Ta", 0.9177, 0.4786, 0.7808], ["O", 0.7723, 0.2302, 0.9882], ["In", 0.8756, 0.7566, 0.7036], ["O", 0.1886, 0.1225, 0.2769], ["O", 0.4681, 0.1283, 0.1634], ["O", 0.8126, 0.339, 0.8047], ["In", 0.314, 0.8549, 0.0886], ["In", 0.8263, 0.1237, 0.3051], ["In", 0.7899, 0.8275, 0.3744], ["O", 0.7751, 0.4753, 0.1016], ["O", 0.9516, 0.2179, 0.41], ["O", 0.3378, 0.3773, 0.6482], ["In", 0.8566, 0.6296, 0.0283], ["O", 0.2391, 0.7259, 0.2033], ["O", 0.5353, 0.2326, 0.6223], ["O", 0.905, 0.8931, 0.2339], ["In", 0.0631, 0.7925, 0.2429], ["O", 0.1766, 0.1888, 0.5242], ["O", 0.0198, 0.6172, 0.1434], ["O", 0.0944, 0.4846, 0.8093], ["Ta", 0.4857, 0.8573, 0.5329], ["O", 0.681, 0.6726, 0.3107], ["In", 0.8768, 0.1589, 0.8453], ["O", 0.5015, 0.3354, 0.0615], ["O", 0.3831, 0.5843, 0.8185], ["In", 0.2339, 0.3724, 0.4888], ["O", 0.1916, 0.2455, 0.758], ["O", 0.9382, 0.4522, 0.9632], ["O", 0.2493, 0.2165, 0.0491], ["Ta", 0.9146, 0.3459, 0.5048], ["Ta", 0.0644, 0.8861, 0.9278], ["In", 0.101, 0.1306, 0.1164], ["In", 0.3418, 0.9336, 0.8134], ["O", 0.5166, 0.8735, 0.8363], ["O", 0.3554, 0.3129, 0.8917], ["O", 0.5724, 0.9687, 0.6282], ["Ta", 0.1969, 0.7964, 0.5412], ["O", 0.0397, 0.3428, 0.1624], ["In", 0.4597, 0.4736, 0.9426], ["Ta", 0.1341, 0.1085, 0.6809], ["O", 0.8474, 0.4952, 0.4445], ["O", 0.569, 0.4449, 0.5675], ["O", 0.7522, 0.2783, 0.5468], ["O", 0.9341, 0.0027, 0.9377], ["O", 0.1548, 0.9014, 0.376], ["O", 0.0136, 0.2314, 0.9655], ["O", 0.7303, 0.7721, 0.0969], ["O", 0.5026, 0.1359, 0.8653], ["Ta", 0.1253, 0.4862, 0.1478], ["In", 0.1989, 0.6366, 0.8202], ["O", 0.38, 0.2743, 0.4127], ["O", 0.5926, 0.8786, 0.4038], ["O", 0.9709, 0.1064, 0.6947], ["O", 0.3494, 0.5231, 0.4659], ["O", 0.0627, 0.4511, 0.4659], ["O", 0.4603, 0.6198, 0.2632], ["O", 0.9717, 0.3477, 0.6562], ["In", 0.1592, 0.3372, 0.9134], ["Ta", 0.9848, 0.6197, 0.4832], ["O", 0.5462, 0.3796, 0.7977], ["O", 0.4862, 0.8467, 0.1687], ["O", 0.1661, 0.9731, 0.5723], ["O", 0.5385, 0.6974, 0.5719], ["O", 0.7842, 0.2878, 0.2198], ["O", 0.7021, 0.9847, 0.9695], ["O", 0.2397, 0.7941, 0.9249], ["Ta", 0.3977, 0.2454, 0.7407], ["O", 0.5549, 0.5894, 0.06], ["O", 0.9389, 0.807, 0.0225], ["In", 0.7117, 0.0806, 0.5651], ["O", 0.8199, 0.0002, 0.4461], ["Ta", 0.2253, 0.0534, 0.4154], ["O", 0.2231, 0.4898, 0.017], ["O", 0.2339, 0.6604, 0.6414], ["O", 0.7662, 0.8992, 0.7534], ["O", 0.3889, 0.0043, 0.4213], ["O", 0.8428, 0.6277, 0.8432], ["Ta", 0.4139, 0.1733, 0.0179], ["In", 0.5379, 0.0125, 0.2829], ["Ta", 0.6752, 0.3469, 0.6976], ["In", 0.628, 0.3929, 0.1788], ["O", 0.8059, 0.7162, 0.5306], ["In", 0.4147, 0.5593, 0.6391], ["O", 0.9168, 0.1035, 0.1407], ["O", 0.1495, 0.667, 0.422], ["O", 0.9347, 0.6982, 0.3463], ["O", 0.964, 0.587, 0.6504], ["O", 0.1501, 0.9966, 0.8186], ["O", 0.1338, 0.9338, 0.0857], ["In", 0.6771, 0.579, 0.4842], ["O", 0.042, 0.7682, 0.8116], ["Ta", 0.5353, 0.2987, 0.4553], ["O", 0.0274, 0.7809, 0.5648], ["O", 0.7562, 0.4941, 0.6721]]}, "run_times": ["r²SCAN and HSE06 on the channel's crystal in our DFT code (8 atoms): 26 s on 16 vCPUs (Intel Xeon).", "melt, quench and vibrations of the glass with PET-MAD, 6 runs (108 atoms): 1,815 to 2,124 s each on 4 vCPUs (AMD EPYC).", "r²SCAN relaxation of the glass in our DFT code, 6 runs (108 atoms): 241 to 476 s each on 16 vCPUs (AMD EPYC).", "levels of the glass in our DFT code, once with HSE06 and twice with dielectric-dependent PBE0, 6 runs (108 atoms): 308 to 527 s each on 16 vCPUs (AMD EPYC, Intel Xeon).", "melt and quench of the insulator on the channel with PET-MAD, 10 runs (218 atoms): 458 to 1,276 s each on 16 vCPUs (AMD EPYC, Intel Xeon).", "r²SCAN relaxation of the stack in our DFT code, 10 runs (218 atoms): 118 to 453 s each on 16 vCPUs (AMD EPYC, Intel Xeon)."]}